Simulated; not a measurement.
{"formula": "ZnSi23", "space_group": "Pm-3n", "property": "band gap under pressure", "method": {"name": "r²SCAN, from cells of slightly less and more volume with the shape and atoms relaxed, at 0 K", "program": "dft", "known_error": "In our tests of r²SCAN on nine mostly stiff crystals without moments, the gap's dE/d ln V was on average 1.0 eV from the measured one and its dE/dP 7 meV per GPa, though a soft crystal's error per GPa can be many times that."}, "values": {"gap_slope_with_pressure_meV_per_GPa": -35.9, "gap_slope_with_log_volume_eV": 2.96, "least_direct_gap_slope_with_log_volume_eV": 2.71, "hydrostatic_bulk_modulus_GPa": 82.3}, "structure": {"cell": {"a": 10.199}, "sites": [["Zn", "2a", 0, 0, 0], ["Si", "6c", 0.25, 0, 0.5], ["Si", "16i", 0.1834, 0.1834, 0.1834], ["Si", "24k", 0, 0.3078, 0.1172]], "relaxed_in": "r²SCAN", "starting_structure": "a calculated one from the Alexandria database"}, "ground_state": {"method": "r²SCAN", "program": "dft", "energy_above_hull_meV_per_atom": 124, "band_gap_eV": 0.85, "magnetic_order": "none"}, "notes_on_the_results": {"notes": ["With 2% less and more volume (steps of 0.02 in ln V), and the shape and atoms relaxed, the pressure changes by +1.72 and −1.58 GPa, which is a bulk modulus of 82.3 GPa.", "The r²SCAN gap changes by −60 meV when squeezed and by +59 meV when stretched, so dE/d ln V is 2.96 eV and dE/dP is −35.9 meV per GPa.", "The least direct gap changes by −55 meV when squeezed and by +54 meV when stretched, so its dE/d ln V is 2.71 eV and its dE/dP is −32.9 meV per GPa.", "The remaining notes are on the crystal's structure and ground state.", "At its size, the gap in r²SCAN is typically 20 to 40% too narrow, by our tests, and can be under half the real one."]}, "run_times": {"this_property": ["r²SCAN relaxation in a fixed cell, 3 runs (48 atoms, 54 k-points): from 12 s (1 step) to 22 s (3 steps) on 16 vCPUs (AMD EPYC), summing to 54 s.", "r²SCAN single point with band energies, 4 runs (48 atoms, 3×3×3 k-mesh, bands at 22 k-points): 14 to 16 s each on 16 vCPUs (AMD EPYC), summing to 61 s.", "Together these used 31 vCPU-minutes."]}}